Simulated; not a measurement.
{"series": "on α-cristobalite SiO₂(101) with 4.9 single silanols per nm²: first AlMe₂L binds at O–H and loses Me as CH₄; and in this step NH₃ replaces the grafted group's L with NH₂, releasing HL", "what_changes": "the ligand L", "about": "These values are gathered from the members' own records, and the series may have further members that aren't given here. A pair of members is compared in the methods that have both. The methods disagree on it if two put it in opposite orders, each by more than any stated margin, and it's otherwise too close to tell if one is within that margin. Signs are counted likewise. A percentage is null where the mean size is within the margin. Agreement between methods doesn't show that they're right.", "quantities": [{"quantity": "the adsorption energy, in eV", "methods_and_checks": ["Plane-wave PAW DFT on slabs in VASP 6.6.1, with no zero-point terms. A learned potential proposed the structures, r²SCAN+rVV10 converged them, and any other method is a single point on those. This sort of step missed our check against measurements. Against 4 measured apparent activation energies, of silanes with silica's OH and of water with Al–CH₃, with zero-point terms added, r²SCAN+rVV10 was off by 0.27 eV on average (31% of their mean size), and too low in 2. On the same structures the error was 0.26 eV (30%) in HSE06-D3(BJ), 0.28 eV (33%) in rev-vdW-DF2, 0.48 eV (56%) in RPBE. Of 5 differences over 0.3 eV between those cases, r²SCAN+rVV10 had the right sign in 3, and was off by 0.45 eV (55%) on average. One reference was measured in supercritical CO₂, and one is our slope through two measured rates. No barrier of a metal precursor, or on a nitride, was checked. As a rough test of energies, one molecule's ligand exchanges in r²SCAN+rVV10 released this share of a whole cycle's measured heat, which includes the film's condensation: 72% for Al₂O₃. These checks, and any counts of repeated searches, are from calculations in our DFT code, another code. On our DFT code's structures for 81 cases, VASP's barriers and energies differed from that code's by a mean 0.016 eV in r²SCAN+rVV10 (1.4% of their mean size), by 0.009 eV or less in HSE06-D3(BJ) and RPBE (under 1%), and by 0.031 eV in rev-vdW-DF2 (3%). In the 38 quickest of 64 cases that were repeated whole, r²SCAN+rVV10's values differed by a median 0.013 eV (1%). But three of those searches ended with another path or site, and had values up to fourfold, or 1.5 eV, apart. RPBE has no dispersion term, so can put a state that dispersion binds, as it does a large adsorbed molecule, far too high. The methods' agreement is therefore also counted without it. A value “on a cluster” is a hybrid's on the slab, corrected to the named method on a cluster that is cut from it, and so isn't independent of that hybrid's."], "members": [{"member": "Cl", "note": "Its own record lists a doubt. In its adsorbed state a bond of the surface's own has already changed.", "r²SCAN+rVV10": -1.27, "CCSD(T) on a cluster": -1.23, "HSE06-D3(BJ)": -1.3, "rev-vdW-DF2": -1.18, "RPBE": -1.01, "ωB97M-V on a cluster": -1.24}, {"member": "OiPr", "note": "Its own record lists a doubt. In its adsorbed state a bond of the surface's own has already changed.", "r²SCAN+rVV10": -1.07, "HSE06-D3(BJ)": -1.06, "rev-vdW-DF2": -0.98, "RPBE": -0.76, "ωB97M-V on a cluster": -1.02}], "agreement": {"margin": 0.03, "all methods but CCSD(T) on a cluster and RPBE and ωB97M-V on a cluster": {"on_each_member's_sign": {"agree": 2, "disagree": 0}, "on_each_pair's_order": {"agree": 1, "disagree": 0}}, "all methods": {"on_each_member's_sign": {"agree": 2, "disagree": 0}, "on_each_pair's_order": {"agree": 1, "disagree": 0}}, "HSE06-D3(BJ) against r²SCAN+rVV10": {"on_each_member's_sign": {"agree": 2, "disagree": 0}, "on_each_pair's_order": {"agree": 1, "disagree": 0}, "mean_difference": -0.01, "mean_absolute_difference_as_percent_of_the_mean_size": 1.7, "mean_absolute_difference_in_changes_between_members_as_percent_of_their_mean_size": 20.0}, "rev-vdW-DF2 against r²SCAN+rVV10": {"on_each_member's_sign": {"agree": 2, "disagree": 0}, "on_each_pair's_order": {"agree": 1, "disagree": 0}, "mean_difference": 0.09, "mean_absolute_difference_as_percent_of_the_mean_size": 7.7, "mean_absolute_difference_in_changes_between_members_as_percent_of_their_mean_size": 0.0}, "RPBE against r²SCAN+rVV10": {"on_each_member's_sign": {"agree": 2, "disagree": 0}, "on_each_pair's_order": {"agree": 1, "disagree": 0}, "mean_difference": 0.285, "mean_absolute_difference_as_percent_of_the_mean_size": 24.4, "mean_absolute_difference_in_changes_between_members_as_percent_of_their_mean_size": 25.0}, "ωB97M-V on a cluster against r²SCAN+rVV10": {"on_each_member's_sign": {"agree": 2, "disagree": 0}, "on_each_pair's_order": {"agree": 1, "disagree": 0}, "mean_difference": 0.04, "mean_absolute_difference_as_percent_of_the_mean_size": 3.4, "mean_absolute_difference_in_changes_between_members_as_percent_of_their_mean_size": 10.0}}}, {"quantity": "the reaction energy, in eV", "methods_and_checks": ["Plane-wave PAW DFT on slabs in VASP 6.6.1, with no zero-point terms. A learned potential proposed the structures, r²SCAN+rVV10 converged them, and any other method is a single point on those. This sort of step missed our check against measurements. Against 4 measured apparent activation energies, of silanes with silica's OH and of water with Al–CH₃, with zero-point terms added, r²SCAN+rVV10 was off by 0.27 eV on average (31% of their mean size), and too low in 2. On the same structures the error was 0.26 eV (30%) in HSE06-D3(BJ), 0.28 eV (33%) in rev-vdW-DF2, 0.48 eV (56%) in RPBE. Of 5 differences over 0.3 eV between those cases, r²SCAN+rVV10 had the right sign in 3, and was off by 0.45 eV (55%) on average. One reference was measured in supercritical CO₂, and one is our slope through two measured rates. No barrier of a metal precursor, or on a nitride, was checked. As a rough test of energies, one molecule's ligand exchanges in r²SCAN+rVV10 released this share of a whole cycle's measured heat, which includes the film's condensation: 72% for Al₂O₃. These checks, and any counts of repeated searches, are from calculations in our DFT code, another code. On our DFT code's structures for 81 cases, VASP's barriers and energies differed from that code's by a mean 0.016 eV in r²SCAN+rVV10 (1.4% of their mean size), by 0.009 eV or less in HSE06-D3(BJ) and RPBE (under 1%), and by 0.031 eV in rev-vdW-DF2 (3%). In the 38 quickest of 64 cases that were repeated whole, r²SCAN+rVV10's values differed by a median 0.013 eV (1%). But three of those searches ended with another path or site, and had values up to fourfold, or 1.5 eV, apart. RPBE has no dispersion term, so can put a state that dispersion binds, as it does a large adsorbed molecule, far too high. The methods' agreement is therefore also counted without it. A value “on a cluster” is a hybrid's on the slab, corrected to the named method on a cluster that is cut from it, and so isn't independent of that hybrid's."], "members": [{"member": "Cl", "note": "Its own record lists a doubt.", "r²SCAN+rVV10": 0.81, "HSE06-D3(BJ)": 0.83, "rev-vdW-DF2": 0.75, "RPBE": 0.78}, {"member": "OiPr", "note": "Its own record lists a doubt.", "r²SCAN+rVV10": 0.82, "HSE06-D3(BJ)": 0.79, "rev-vdW-DF2": 0.77, "RPBE": 0.46}], "agreement": {"margin": 0.03, "all methods but RPBE": {"on_each_member's_sign": {"agree": 2, "disagree": 0}, "on_each_pair's_order": {"agree": 0, "disagree": 0, "too_close_to_tell": 1}}, "all methods": {"on_each_member's_sign": {"agree": 2, "disagree": 0}, "on_each_pair's_order": {"agree": 0, "disagree": 0, "too_close_to_tell": 1}}, "HSE06-D3(BJ) against r²SCAN+rVV10": {"on_each_member's_sign": {"agree": 2, "disagree": 0}, "on_each_pair's_order": {"agree": 0, "disagree": 0, "too_close_to_tell": 1}, "mean_difference": -0.005, "mean_absolute_difference_as_percent_of_the_mean_size": 3.1, "mean_absolute_difference_in_changes_between_members_as_percent_of_their_mean_size": null}, "rev-vdW-DF2 against r²SCAN+rVV10": {"on_each_member's_sign": {"agree": 2, "disagree": 0}, "on_each_pair's_order": {"agree": 0, "disagree": 0, "too_close_to_tell": 1}, "mean_difference": -0.055, "mean_absolute_difference_as_percent_of_the_mean_size": 6.7, "mean_absolute_difference_in_changes_between_members_as_percent_of_their_mean_size": null}, "RPBE against r²SCAN+rVV10": {"on_each_member's_sign": {"agree": 2, "disagree": 0}, "on_each_pair's_order": {"agree": 0, "disagree": 0, "too_close_to_tell": 1}, "mean_difference": -0.195, "mean_absolute_difference_as_percent_of_the_mean_size": 23.9, "mean_absolute_difference_in_changes_between_members_as_percent_of_their_mean_size": null}}}]}